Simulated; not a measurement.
{"formula": "Rb2BaCaCl6", "space_group": "P2_1/c", "property": "effective masses", "method": {"name": "r²SCAN+rVV10 without spin–orbit coupling or phonons, as the bare bands' conductivity masses, averaged over each edge's carriers at 300 K", "program": "The DFT code and BoltzTraP2 26.3.1", "known_error": "We have no test on bands as narrow as its holes', whose masses depend strongly on the functional, and whose real carriers often hop as small polarons, while in our tests the electrons' masses of 12 semiconductors were 8% off HSE06's."}, "notes": ["A carrier's mass is the harmonic mean over directions.", "The distance to the next band is the least at one k-point, among the states within 0.1 eV of the edge.", "Coordinates of k are in the reciprocal axes of the conventional cell.", "The remaining notes are on the crystal's structure and ground state.", "The gap of a halide in r²SCAN+rVV10 is typically 25 to 35% too narrow, by our tests."], "structure": {"cell": {"a": 7.516, "b": 8.002, "c": 13.178, "beta": 124.28}, "sites": [["Rb", "4e", 0.2775, 0.0746, 0.7512], ["Ba", "2a", 0, 0, 0], ["Ca", "2d", 0.5, 0, 0.5], ["Cl", "4e", 0.1531, 0.0376, 0.2651], ["Cl", "4e", 0.261, 0.6844, 0.0553], ["Cl", "4e", 0.3833, 0.211, 0.0598]], "relaxed_in": "r²SCAN+rVV10", "starting_structure": "a calculated one from the Alexandria database"}, "values": {"electron_mass_mₑ": 0.44, "electron_masses_by_direction_mₑ": {"at 10° from c": 0.45, "across that direction": 0.43}, "electron_density_of_states_mass_mₑ": 0.43, "effective_density_of_conduction_states_at_300_K_per_cm3": 7.1e+18, "conduction_bottom_at": "Γ", "distance_to_the_next_conduction_band_eV": 0.42, "hole_mass_mₑ": 9.5, "hole_masses_by_direction_mₑ": {"at 4° from the normal to the ab plane": 5.3, "along b": 14, "at 4° from a": 18}, "hole_density_of_states_mass_mₑ": 13, "effective_density_of_valence_states_at_300_K_per_cm3": 1.2e+21, "valence_top_at": "zone-boundary point k = (0.5, 0, 0)", "distance_to_the_next_valence_band_eV": 0.0}, "ground_state": {"method": "r²SCAN+rVV10", "program": "dft", "energy_above_hull_meV_per_atom": 47, "magnetic_order": "none"}, "run_times": {"this_property": ["r²SCAN+rVV10 single point with band energies, 5 runs (20 atoms, 18 k-points): from 14 s (bands at 32 k-points) to 53 s (bands at 320 k-points) on 16 vCPUs (Intel Xeon), summing to 2.7 min.", "BoltzTraP2, band interpolation and Boltzmann transport (20 atoms, 19 bands, 348 irreducible k-points): 7 s on 4 vCPUs (AMD EPYC).", "Together these used 44 vCPU-minutes."]}}